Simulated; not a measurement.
{"formula": "Ta2TeO8", "space_group": "C2/m", "property": "dielectric response", "method": {"name": "r²SCAN perturbation theory, at 0 K", "program": "dft"}, "notes": ["The indices and the reflectance, at normal incidence, hold well below the gap and above the vibrations, and the polarisability is by Clausius and Mossotti's relation. A single permittivity is a mean over directions, and the single index and the reflectance follow from the mean electronic permittivity. The principal indices are listed lowest first, and the birefringence is their spread.", "Tensors have x along a and y in the plane of a and b, and a Born tensor is that of the atom at its site's listed position, with a row for each direction of the field. An element's sites are numbered in the structure's order.", "The listed frequencies are harmonic, at Γ and transverse, with each degenerate set given once, and a negative one is imaginary. Stability away from Γ wasn't calculated.", "The values leave out spin–orbit coupling.", "The remaining notes are on the crystal's structure and ground state.", "In a wide-gap oxide of Ti, V, Nb, Ta, Mo or W, the gap in r²SCAN is typically 0 to 15% below the measured edge of absorption, by our tests."], "caution": "Some of these results are doubtful; see the notes after them.", "structure": {"cell": {"a": 9.013, "b": 5.948, "c": 6.059, "beta": 98.52}, "sites": [["Ta", "4i", 0.3807, 0, 0.2969], ["Te", "2a", 0, 0, 0], ["O", "4i", 0.1634, 0, 0.2338], ["O", "4i", 0.3911, 0, 0.6044], ["O", "8j", 0.0985, 0.2249, 0.8501]], "relaxed_in": "r²SCAN", "starting_structure": "a calculated one from the Alexandria database"}, "values": {"static_permittivity": null, "electronic_permittivity": 3.67, "ionic_permittivity": null, "refractive_index": 1.92, "principal_refractive_indices": [1.808, 1.897, 2.039], "birefringence": 0.231, "reflectance_below_the_gap": 0.099, "electronic_polarisability_Å3_per_formula_unit": 18.1, "static_permittivity_tensor": null, "electronic_permittivity_tensor": [[3.7, 0, 0.44], [0, 3.6, 0], [0.44, 0, 3.72]], "born_charges_e": [{"site": "Ta", "mean": 5.33, "tensor": [[5.68, 0, 0.66], [0, 4.84, 0], [2.07, 0, 5.47]]}, {"site": "Te", "mean": 6.97, "tensor": [[6.62, 0, 1.41], [0, 7.84, 0], [-0.97, 0, 6.43]]}, {"site": "O1", "mean": -2.4, "tensor": [[-4.09, 0, -1.23], [0, -1.4, 0], [-1.3, 0, -1.7]]}, {"site": "O2", "mean": -1.9, "tensor": [[-1.97, 0, -0.7], [0, -0.64, 0], [-1.07, 0, -3.11]]}, {"site": "O3", "mean": -2.26, "tensor": [[-1.47, -0.74, 0.28], [-0.79, -3.36, 1.41], [0.39, 1.52, -1.94]]}], "infrared_active_frequencies_cm-1": [172, 190, 209, 232, 263, 293, 366, 370, 378, 416, 472, 705, 749, 771, 931], "permittivity_that_each_adds": null, "other_optical_frequencies_cm-1": [-39, 137, 178, 195, 206, 250, 255, 366, 420, 435, 538, 673, 706, 749, 967], "highest_polar_longitudinal_frequency_cm-1": 970}, "ground_state": {"method": "r²SCAN", "program": "dft", "energy_above_hull_meV_per_atom": 89, "magnetic_order": "none"}, "notes_on_the_results": {"notes": ["The static permittivity is too unsure to count as a result. A vibration at Γ is imaginary, at 39i cm⁻¹, so in r²SCAN the crystal would distort, unless zero-point motion or heat holds it. The ions' response holds only at a minimum. Moving the atoms along the vibration at 39i cm⁻¹ would lower the space group to P-1. As calculated, the static permittivity would be 9.61 along b, and from 6.82 to 16.5 in the plane of a and c, with a mean of 11.0.", "The lowest optical vibration's kinetic energy is 76% O and 24% Ta, and the highest one's 99% O.", "By site, the lowest vibration's kinetic energy is 68% O3 and 24% Ta.", "The structure's symmetry forbids piezoelectricity."], "on_the_method": {"known_error": "In our tests against measurements, in r²SCAN, electronic permittivities under 5, in transition metals' compounds, were typically 10% off (4 crystals)."}}, "run_times": {"this_property": ["r²SCAN DFPT Γ-point phonons, permittivity and Born charges with their ground state (11 atoms, 60 k-points, further k-points of its own for the field's response): 15 s on 16 vCPUs (Intel Xeon)."]}}